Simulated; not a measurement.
{"fragment": "Rh(cyclo[CH2CH2CHCHCH2CHCHCH])Cp", "formula": "RhC13H16", "abbreviations": {"Cp": "cyclopentadienyl, C5H5"}, "face": "Rh(100)", "about": "Part of a network of reactions for the thermal atomic layer deposition of Rh on itself. The slab was cut from the crystal at rev-vdW-DF2's lattice (a = 3.811 Å), and is 7.6 Å thick, with its lowest 60% of atoms held. In rev-vdW-DF2 its surface energy is 14% above that of the lowest face that was tried, (111). In rev-vdW-DF2's tests of this slab with Cl, CO and an adatom, a finer k-mesh than the energies' moved an energy of adsorption by up to 0.01 eV (0.6%), a wider cell (where the site was the same) by 0.007 eV (0.4%), and more held layers by 0.02 eV (1.1%), where the percentages are of those energies' mean size.", "method": "Plane-wave PAW DFT. rev-vdW-DF2 made the structures and vibrations, from starts that learned potentials proposed, and r²SCAN+rVV10, optB88-vdW and RPBE are single points on those structures. optB88-vdW is close kin to rev-vdW-DF2, so their agreement shows little, and RPBE has no dispersion, so it binds large fragments too weakly. A star marks what is adsorbed. Each fragment is alone in its cell on a clean face, where a film that grows is crowded and rough. Energies are electronic, with no zero-point energy unless they say so. The slab is Rh125, with its lowest 75 atoms held, in a cell of 1.82 nm² by 27.5 Å, with a dipole correction. Its k-mesh is 2×2 shifted for structures and 3×3 shifted for energies, which are extrapolated from a Gaussian smearing of 0.2 eV. Each energy had a search for lower electronic states. rev-vdW-DF2's also tested for a magnet, and the other methods have spin only where it found one. Free molecules and solids were relaxed in rev-vdW-DF2 too, in cells and meshes of their own, and each method has one cutoff for them and the slab. Atoms count as bonded within 1.22 times the sum of their covalent radii plus 0.1 Å, and hollows of different stacking aren't told apart. Wavenumbers are with the slab held still, so by the reduced mass the stretch of a bond to one of its atoms is too low, by up to about half where that atom is much the lighter.", "search": "The learned potential PET-MAD relaxed 112 starts, which were made by docking it at random sites. It then tried 96 changes to the lowest. Another learned potential relaxed 144 more starts. DFT relaxed 5 of the proposed structures. Its state came from none of those searches' starts, but from a second search or a saddle's descent.", "known_errors": ["Against 9 binding energies of H, O and small molecules on Ru, Rh and Ir, derived from measurements, the mean absolute error was 0.33 eV (29% of the mean size) in rev-vdW-DF2, 0.49 (43%) in r²SCAN+rVV10, 0.33 (29%) in optB88-vdW and 0.29 (25%) in RPBE. In rev-vdW-DF2, all of them were too strong. RPBE's error is mostly that of NH₃ and two alkanes, which it binds too weakly or not at all. In rev-vdW-DF2, 7 differences between them of over 0.2 eV (0.61 on average) were 25% off, and 100% had the right sign. So rev-vdW-DF2 missed our pass mark (0.2 eV and 25%, with differences under 50% off and 85% right in sign). Trends between faces are barely tested. No measured case had a halogen, a precursor or a large ligand, or was on Mo or a compound.", "In all 26 whole reactions that were checked against tabulated enthalpies (of metal halides, carbonyls and RuO₄), all four methods put the way from the gaseous precursor to the film too far uphill, by a mean 1.6 to 1.9 eV a molecule (47% to 57% of the mean size). Their spread doesn't show this error, and how it's shared among the steps is unknown.", "A random 75 early fragments were searched again, about three times as hard and from another seed. In rev-vdW-DF2 that found a state over 0.1 eV lower (3% of a mean formation energy) in 6 of them, by at most 0.8 eV. The larger ones among them had had about 50 to 65 starts on PET-MAD, where later ones have 112."], "first_starts_that_became_something_else_on_PET-MAD": {"Rh(cyclo[CH2CH2CHCHCH2CHCHCH])(cyclo[CCHCHCHCH])* + H*": 15, "Rh(cyclo[CCHCH2CH2CHCHCH2CH])(Cp)* + H*": 5, "Rh(cyclo[CH2CH2CHCHCHCHCHCH])(Cp)* + H*": 4, "RhH(cyclo[CCH2CHCHCHCH2CH2CH])(Cp)*": 2, "others": 9}, "formation_energy_eV": {"reaction": "Rh(solid) + 13 CH4(g) → Rh(cyclo[CH2CH2CHCHCH2CHCHCH])(Cp)* + 18 H2(g)", "rev-vdW-DF2": 10.36, "r²SCAN+rVV10": 11.31, "optB88-vdW": 10.46, "RPBE": 15.5, "range": "5.14 eV, 43% of their mean size (0.95 eV without RPBE)", "signs": "agree"}, "in_rev-vdW-DF2": {"bonded": "Rh to 4 Rh; C to 1 Rh (×7); C to 2 Rh", "bonds_to_the_slab_Å": {"Rh1–Rh(s)": [2.49, 2.49, 2.7, 2.73], "C2–Rh(s)": [2.42], "C4–Rh(s)": [2.14], "C9–Rh(s)": [2.19, 2.5], "C11–Rh(s)": [2.13], "C21–Rh(s)": [2.1], "C23–Rh(s)": [2.23], "C27–Rh(s)": [2.23], "C29–Rh(s)": [2.1]}, "own_bonds_Å": {"C2–C4": 1.43, "C4–C6": 1.52, "C6–C9": 1.52, "C9–C11": 1.44, "C11–C13": 1.51, "C13–C16": 1.53, "Rh1–C19": 2.11, "C2–C19": 1.46, "C16–C19": 1.53, "C21–C23": 1.47, "Rh1–C25": 2.05, "C23–C25": 1.47, "C25–C27": 1.48, "C21–C29": 1.48, "C27–C29": 1.47}, "bader_charge_e": -0.4, "bader_charges_e": {"Rh1": 0.15, "C2": -0.09, "C4": -0.09, "C6": 0.06, "C9": -0.14, "C11": -0.1, "C13": 0.05, "C16": 0.05, "C19": -0.11, "C21": -0.09, "C23": -0.09, "C25": -0.12, "C27": -0.09, "C29": -0.1}, "work_function_eV": {"clean": 5.37, "with_it": 4.27}, "d_band_centre_of_the_bonded_atoms_when_clean_eV": -1.69, "largest_move_of_a_slab_atom_Å": 0.21, "wavenumbers_cm-1": "78 80 112 120 122 136 151 165 178 193 226 256 284 297 312 320 339 359 382 411 421 476 536 557 582 628 663 706 735 740 741 744 776 780 783 797 812 847 875 881 887 891 910 923 951 954 975 988 994 1011 1026 1047 1115 1158 1160 1185 1188 1217 1221 1231 1237 1263 1270 1296 1297 1308 1317 1339 1364 1372 1387 1403 1417 1432 2571 2695 2724 2818 2848 2868 2890 2903 2916 2947 2971 2988 3001 3002 3062 3063", "poses_and_their_eV_above_it_on_the_structures_mesh": [["Rh to 4 Rh; C to 1 Rh (×7); C to 2 Rh", 0.0], ["Rh to 4 Rh; C to 1 Rh (×6); C to 2 Rh", 0.38], ["Rh to 4 Rh; C to 1 Rh (×8); H to 1 Rh", 0.46], ["Rh to 4 Rh; C to 1 Rh (×6)", 0.48], ["Rh to 4 Rh; C to 1 Rh (×6)", 0.64]], "structure_Å": "Rh1 0.00 0.00 1.77; C2 -2.70 1.34 2.31; H3 -2.33 2.37 2.29; C4 -4.13 1.25 2.22; H5 -4.62 2.21 2.38; C6 -5.00 0.09 2.67; H7 -6.04 0.42 2.50; H8 -4.91 -0.05 3.77; C9 -4.86 -1.26 1.97; H10 -5.85 -1.80 1.93; C11 -3.77 -2.18 2.10; H12 -4.10 -3.25 2.00; C13 -2.57 -2.11 3.02; H14 -2.76 -2.85 3.83; H15 -1.69 -2.50 2.47; C16 -2.18 -0.80 3.72; H17 -1.34 -1.06 4.38; H18 -2.99 -0.49 4.40; C19 -1.73 0.41 2.90; H20 -1.06 1.04 3.52; C21 4.11 -0.77 2.00; H22 4.93 -1.30 2.50; C23 2.72 -1.24 2.18; H24 2.53 -2.21 2.64; C25 1.90 -0.07 2.53; H26 1.32 -0.10 3.50; C27 2.69 1.14 2.20; H28 2.47 2.10 2.68; C29 4.09 0.72 2.00; H30 4.89 1.27 2.51; Rh(s) 1.72 -1.41 0.19; Rh(s) 1.72 1.37 0.20; Rh(s) -1.03 -1.42 0.00; Rh(s) -1.05 1.42 0.01; Rh(s) -3.73 1.34 0.12; Rh(s) -6.41 -1.36 0.02; Rh(s) -3.66 -1.35 0.14; Rh(s) 4.39 -1.35 0.00; Rh(s) 4.38 1.32 0.01"}, "notes_on_the_results": {"doubts": ["It has a ring that lies on the slab, and holds its Rh by only one carbon, so it's well on the way to splitting."]}, "run_times": ["a search for a fragment's poses with the learned potential PET-MAD (155 atoms): 1,610 s on 16 vCPUs (Intel Xeon).", "relaxations with a learned potential, and not DFT (155 atoms): 50 s on one shared H100.", "rev-vdW-DF2 relaxation of a slab, 6 runs (125 to 155 atoms): 209 to 2,870 s each on 16 vCPUs (AMD EPYC, AMD EPYC 9755, Intel Xeon).", "a run of the DFT code that needed more memory, 2 runs (125 to 155 atoms): 533 to 1,071 s each on 16 vCPUs (AMD EPYC 9755, Intel Xeon).", "rev-vdW-DF2 single point on a slab, with a search for lower electronic states, 2 runs (125 to 155 atoms): 957 to 1,054 s each on 32 vCPUs (AMD EPYC 9755, Intel Xeon).", "r²SCAN+rVV10 single point on a slab, with a search for lower electronic states, 2 runs (125 to 155 atoms): 551 to 1,066 s each on 16 vCPUs (AMD EPYC 9755, Intel Xeon).", "optB88-vdW single point on a slab, with a search for lower electronic states, 2 runs (125 to 155 atoms): 224 to 350 s each on 16 vCPUs (AMD EPYC, AMD EPYC 9755).", "RPBE single point on a slab, with a search for lower electronic states, 2 runs (125 to 155 atoms): 101 to 364 s each on 16 vCPUs (AMD EPYC, AMD EPYC 9755).", "rev-vdW-DF2 single point on a slab, with a search for lower electronic states (125 atoms): 273 s on 16 vCPUs (Intel Xeon).", "rev-vdW-DF2 force constants of an adsorbate by finite differences in the DFT code, 5 runs (155 atoms): 3,947 to 4,541 s each on 16 vCPUs (AMD EPYC 9755)."]}